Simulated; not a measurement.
{"film": "amorphous In–Ga–Zn oxide (In:Ga:Zn = 5:1:3)", "defect": "one added Cl", "method": "Plane-wave PAW DFT in our DFT code, at the one k-point (¼, ¼, ¼) and at the film's own fixed lattice. r²SCAN found the structures, with the middle of a smooth cutoff at 330 eV in the searches and then at 540 eV. HSE06, DD-PBE0 and HISS are single points at those structures, at 510 eV. DD-PBE0 has 1/ε∞ = 0.255 of exact exchange, by the film's calculated ε∞, and HISS is a double range-separated hybrid. An even number of electrons was relaxed without spin, and then tested for a lower magnetic state in r²SCAN, but not in the hybrids. \"HSE06, relaxed\" is no single point, but has each structure converged again in HSE06. At each charge DFT relaxed starting structures about the site. Where a first round of those gave a form of the wanted sort, with an even number of electrons, a learned potential proposed more. The lowest form of that sort was taken, which needn't be the lowest in the cell. Where hops were searched, it then settled, step by step, into any lower minimum that it reaches with its charge kept, either over less than 0.2 eV or, if that minimum is no hop away, by a way no higher than its lowest hop. The film wasn't annealed about it. Only the ion Cl⁻ was searched, between the film's atoms or in the place of an O that it pushes out. The first starts lay within about 3.5 Å of the chosen O, and were followed wherever they relaxed to. A formation energy has the Fermi level at the same method's conduction edge, counts Cl from ½Cl₂ at rest, and has Kumagai and Oba's correction for a charge's images. A site that has no such form, as one that traps nothing, has no value. Two sites that lead to one form count once. Each quantity is over the sites that have it in all the methods shown, if there are at least four, and a method that lacks over a fifth of its sites isn't shown. Any groups are by the metals about the defect's anion, or for a level or a filling about the O that was taken out.", "film's_making": "The film is modelled by 6 cubic, periodic and stoichiometric cells of 168 atoms, with no surface and no hydrogen of their own. A learned potential cooled each from a melt, at 10 K/ps from 1,900 to 700 K, at no pressure. 2 more of this film's cells were dropped for beginning to crystallise. r²SCAN relaxed the cells to zero pressure, though a cube keeps a shear stress of about 1 GPa, and aged them: it put a vacancy (neutral, and +2) or a proton at each O, or a hydride beside each metal atom, relaxed, undid that and relaxed again, and kept any form that was over 0.04 eV lower with no O–O or metal–metal bond. A wider search can still find lower ones. A sputtered or ALD film isn't made so, and its structure may differ.", "known_errors": {"levels": "At 30 sites of ten such defects in three compositions, r²SCAN's search was repeated with up to twice the starts and other random shakes. Of their 55 forms, 51 kept their energy within 0.05 eV. The other four differed by 0.3 to 0.5 eV (20 to 35% of r²SCAN's mean gap), two each way, so a search can miss a lower form. In cells four times as large, relaxed again in r²SCAN at the lower cutoff and with no new search, 55 formation energies moved by 0.13 eV, and 39 levels by 0.12 (root mean squares; both about 9% of that gap). Those of charged added O, of two holes and of two trapped electrons moved by up to 0.5. At the same structures, 16 r²SCAN levels differed in VASP by 0.04 eV, and 47 formation energies by 0.08 (root mean squares; 3 and 6% of that gap)."}, "lab_check": {"levels": "No energy or level of this defect in an amorphous film was compared with a measurement, so those and their trends with composition are unchecked. In crystals, the enthalpies of making ZnCl₂, GaCl₃ and InCl₃ from their metals' oxides and Cl₂, with O₂ given off, were compared with measured ones, at 298 K and with r²SCAN's harmonic modes. HSE06's were 0.06 eV off for each Cl (a root mean square; 25% of these small enthalpies), within our bar of 0.2 eV, r²SCAN's 28%, DD-PBE0's 24% and HISS's 9%. HSE06's changes between metals were off by 12% of the measured changes, within our bar of 50%. None has dispersion, which would lower these open crystals, so errors may cancel there. HSE06's gap of amorphous InGaZnO₄ is 21% under measured ones, and DD-PBE0's and HISS's are 8 to 9% over."}, "density_g/cm³": 6.31, "sites": "6 in 6 cells, each an O that was chosen at random, apart from its cell's others", "of_which_had_their_hops_searched,_and_so_could_settle_lower": 6, "mean_gap_eV": {"r²SCAN": 1.08, "HSE06": 2.14, "DD-PBE0": 2.88, "HISS": 3.05, "HSE06, relaxed": 2.19}, "the formation energy at charge −1, in eV": {"sites": 5, "mean": {"r²SCAN": -0.57, "HSE06": -0.46, "DD-PBE0": -0.82, "HISS": -1.1, "HSE06, relaxed": -0.5}, "standard_deviation": {"r²SCAN": 0.54, "HSE06": 0.6, "DD-PBE0": 0.6, "HISS": 0.69, "HSE06, relaxed": 0.6}, "least": {"r²SCAN": -1.35, "HSE06": -1.37, "DD-PBE0": -1.72, "HISS": -2.15, "HSE06, relaxed": -1.42}, "most": {"r²SCAN": 0.1, "HSE06": 0.23, "DD-PBE0": -0.12, "HISS": -0.38, "HSE06, relaxed": 0.2}}}